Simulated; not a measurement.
{"film": "amorphous In–Zn oxide (In:Zn = 1:3)", "defect": "a doubly ionised oxygen vacancy", "series": "Oxygen vacancies in whole cells of amorphous In–Ga–Zn oxides, from film to film", "method": "Plane-wave PAW DFT in our DFT code, at the one k-point (¼, ¼, ¼) and at the film's own fixed lattice. r²SCAN found the structures, with the middle of a smooth cutoff at 330 eV in the searches and then at 540 eV. HSE06, DD-PBE0 and HISS are single points at those structures, at 510 eV. DD-PBE0 has 1/ε∞ = 0.252 of exact exchange, by the film's calculated ε∞, and HISS is a double range-separated hybrid. An even number of electrons was relaxed without spin, and then tested for a lower magnetic state in r²SCAN, but not in the hybrids. \"HSE06, relaxed\" has each structure converged again in HSE06. The search alone was at the k-point (½, ½, ½). A site is named by the metals about its O in the perfect film. A vacancy's site is the O's place that is left over when all O are matched to those by the least movement. The vacancy was relaxed at every O, and again with each near O halfway into it. Further starts came from a learned potential, which relaxed nine hard shakes at every O, and annealed the 16 lowest sites for 16 ps at up to 900 K. The neutral vacancy was relaxed at every O and about the lowest ionised forms, with metals drawn together, but had no anneal of its own, which may raise the level. A neutral form counts only if it keeps its electrons, though one that gives them to the conduction band may lie lower. A minimum or a hop wasn't kept if its atoms that move over 0.5 Å (16 or more, for a neutral form) form a chain across the cell, and so join their own images. A glass can relax for good when it's disturbed. So at low or limiting minima the defect was undone and the film relaxed, and any gain of over 0.05 eV was added back there, and at each minimum that is nearer to that film than to the first. That test can miss a gain, so a low site may still owe some of its depth to one. It can also find a gain that a form hadn't taken, which puts that form too high. A vacancy's O was put back in its own place and in other holes, 24 of them for the lowest sites. Hops between those minima were then tried in rounds, the likeliest to carry the flow first, by nudged elastic bands, and each saddle was converged and relaxed down both sides. It gets the lesser of their gains, and lies no lower than either. A converged elastic band also joins its own ends, at its top, and a low one that failed to was run longer, with twice the images. A band can step over a narrow saddle or a gain, or pass through a minimum or a hop that spans the cell, and so may join its ends too low. A minimum's chain across the cell was counted from the first film. But once the search had ended, up to two refused minima of charge +2 were tested further, if they lay over 0.05 eV under the lowest and had no chain as counted from a film that had relaxed for good. Each was kept if it stayed that low after more tests for a gain, and also after allowing for its change against plain vacancies in a cell four times as large. A gain that those tests found was also added back at any kept minimum that is nearer to its film than to every earlier one. The long-range barrier is the top of the lowest way that was found from a site to its own periodic image, over the cell's lowest site, without the zero-point energy. The diffusivity D is that of one defect in equilibrium on the whole periodic network, as the mean of three axes. The search aims at the lowest way in any direction, so D is often that of one channel, which repeats from cell to cell. Rates are from harmonic transition-state theory with quantum modes and no thermal expansion, times Skodje and Truhlar's tunnelling factor for a parabolic barrier. A prefactor is one saddle's rate divided by exp(−barrier/kT), so it includes the zero-point energy, which the barrier leaves out. Every method's rate has r²SCAN's prefactor, in which any other mode within 15 cm⁻¹ of zero counts as 15. The modes are the whole cell's, at the search's settings. A site's share of the time includes its vibrations' free energy, and a rate from the lowest site counts only for that site's share. Only the sites and saddles that matter most were converged at 540 eV, and have their own hybrids and modes. The rest keep the search's energies, moved as those moved on average, though a hybrid can reorder them by a few tenths of an eV. A linear fit of ours, of the hybrids' energies to interatomic distances, then picked any further minima of charge +2 that a hybrid might put under the lowest, and up to three of those were converged too. One was passed over if it lay in another relaxed film, or if its own or a neighbour's undoing showed a gain in r²SCAN, or by that fit one of over half its depth in a hybrid. No value is the fit's. It also picked saddles to converge, where their assumed heights made a hybrid's way across seem too low or too high. A step's free energy is never taken as lower than that of either end. Where unconverged minima more than halved D in that way, the weightiest were converged too. A missed hop would make D too low, and a missed deeper site too high. A real film also has rarer and deeper sites than one cell, and other defects that trap, so fewer defects should move more slowly there. A formation energy has the Fermi level at the same method's conduction edge, with the atoms at rest, counts O from ½O₂ and H from ½H₂, and has Kumagai and Oba's correction for a charge's images, as the mean over the cell's converged structures at that charge. The level is the Fermi level at which the lowest forms that were found at the two charges tie, wherever they lie in the cell. It's counted from that edge, so one in the gap is negative. D is the vacancy's, as the net flow of O that it carries, and not a tracer's. D at the edge is for the Fermi level at the conduction edge, if the ionised vacancy freely becomes the cell's lowest neutral one, which is assumed not to move. That one's hops would raise it, and a lower neutral form would lower it. It leaves out the charge +1, and the change in vibrations between those two. In, Ga and Zn count as bonded to O within 2.65, 2.35 and 2.5 Å, and to H within 2.45, 2.2 and 2.25. A bond to O is broken or made if it passes that by 0.15 Å on both sides. Each quantity is over those cells that have it. Without the gains that were added back, r²SCAN's mean barrier in the search would be 1.59 eV and not 1.34.", "film's_making": "The film is modelled by 7 cubic, periodic and stoichiometric cells of 153 atoms, with no surface and no hydrogen of their own. A learned potential cooled each from a melt, at 30 K/ps from 1,900 to 700 K, at no pressure. Most compositions were cooled more slowly, but those like this one then tend to crystallise. 3 more of this film's cells were dropped for beginning to crystallise. r²SCAN relaxed the cells to zero pressure, though a cube keeps a shear stress of about 1 GPa, and aged them: it put a vacancy (neutral, and +2) or a proton at each O, or a hydride beside each metal atom, relaxed, undid that and relaxed again, and kept any form that was over 0.04 eV lower with no O–O or metal–metal bond. A wider search can still find lower ones. A sputtered or ALD film isn't made so, and its structure may differ.", "known_errors": {"sites": "In six cells of different compositions, r²SCAN's search for the ionised vacancy went on with more starts at every O, about 65% more hops and a longer anneal at 1,000 K, which lowered the lowest site in two, by 0.05 and 0.15 eV (2 and 10% of the long-range barrier). None of those cells was of lowered density. A minimum that is nearer to several relaxed films than to the first takes the greatest of their gains, which may be too much. At the search's own sites every method takes r²SCAN's gain, which the lowest has in about a third of the cells. Some of a site's depth in a hybrid may be a gain of the film's that r²SCAN lacks. The remaining tests were of defects at single sites in such films. Forms in five compositions were relaxed again in cells eight times as large, in r²SCAN at the lower cutoff and with no new search. Some bare vacancies then gave their electrons to the band, and fell by 0.4 to 1.5 eV (30% of r²SCAN's gap or more), so the small cell can hold forms that a film wouldn't. They were all three neutral ones whose filled level lay within 0.3 eV of the conduction edge, three of 13 from there to 0.7, and seven of nine at +1 within 0.6, but none of 13 deeper forms. With electrons kept at the defect, 39 levels moved by 0.05 eV (root mean square; 4% of that gap), and 81 formation energies by 0.06, but 20 others, in which more than five atoms move over 0.5 Å, by 0.18 (15%). At the same structures, 16 r²SCAN levels differed in VASP by 0.04 eV, and 40 formation energies by 0.07 (root mean squares; 3 and 5% of the gap). From each method's conduction edge, 29 levels lay on average 0.57 eV higher in r²SCAN than in the RPA with G₀W₀'s edge, and 0.40 higher in HSE06 (19 and 14% of G₀W₀'s gap). DD-PBE0's and HISS's differed from the RPA's by 2 and 5% of it (root mean squares), though their gaps are 17% wider.", "diffusion": "An ionised vacancy's change fills much of so small a cell, so one cell's figures are rough. In six cells of different compositions, r²SCAN's search went on with more starts at every O, about 65% more hops and a longer anneal at 1,000 K. That found a lower way across in three, by 0.10 to 0.32 eV, and moved the barrier by 0.13 eV (root mean square; 9%) and D at 300 °C by 0.9 of a decade. In 12 cells the lowest site and the two weightiest saddles were converged again in a cell eight times as large, in r²SCAN at the lower cutoff and with no new search. The heights of 19 saddles moved by 0.27 eV (root mean square; 19% of the mean barrier), and by up to 0.8, while 5 didn't converge. None of those cells was of lowered density. A minimum that is nearer to several relaxed films than to the first takes the greatest of their gains, which may be too much. At the search's own sites every method takes r²SCAN's gain, which the lowest has in about a third of the cells. Some of a site's depth in a hybrid may be a gain of the film's that r²SCAN lacks. The remaining tests were of single hops in such films. At the full cutoff and with opposite finite differences, 12 hops' r²SCAN prefactors moved by 0.08 of a decade (root mean square; 20%), but the harmonic approximation itself wasn't tested. At the same structures, 31 r²SCAN barriers differed in VASP by 0.05 eV (root mean square; 6%). Against the RPA at the same structures, 36 barriers of defects with H were on average 12% lower in r²SCAN, and 7 to 8% in HSE06 and DD-PBE0, while HISS's scattered by 12%. For 24 of bare vacancies, the root mean square difference was 5% in HSE06 and DD-PBE0, 10% in r²SCAN and 14% in HISS."}, "lab_check": {"sites": "We found no measured thermodynamic level or formation energy of this defect in an amorphous film, so those and their trends with composition are unchecked. In crystalline ZnO, each method makes the vacancy deep, with no stable +1 charge, as is observed. Its filled level's depth there was 32% (1.0 eV) less than its absorption peak's energy in HSE06, which misses our bar of 0.8 eV, and 9 to 11% less in DD-PBE0 and HISS. With no bar set, 53 neutral vacancies' filled levels in amorphous InGaZnO₄ were compared with the mean optical depths of states in two sorts of transistor, which were put down to vacancies only by comparison with DFT. On average HSE06's were 17 and 31% too shallow, DD-PBE0's 36 and 13% too deep, and HISS's within 15%. HSE06's gap of amorphous InGaZnO₄ is 21% under measured ones, and DD-PBE0's and HISS's are 8 to 9% over.", "diffusion": "We found no measured barrier or rate that is known to be this defect's, so these values are unchecked. Models of films' anneals and transistors' drift that were built on like calculations have missed their tests against measurements."}, "density_g/cm³": 6.03, "cells": 7, "the level (+2/0) between a cell's lowest forms, from the conduction edge, in eV": {"cells": 7, "mean": {"r²SCAN": 0.62, "HSE06": 0.39, "DD-PBE0": 0.08, "HISS": 0.12, "HSE06, relaxed": 0.37}, "standard_deviation": {"r²SCAN": 0.18, "HSE06": 0.18, "DD-PBE0": 0.18, "HISS": 0.19, "HSE06, relaxed": 0.18}, "least": {"r²SCAN": 0.3, "HSE06": 0.07, "DD-PBE0": -0.24, "HISS": -0.11, "HSE06, relaxed": 0.06}, "most": {"r²SCAN": 0.83, "HSE06": 0.56, "DD-PBE0": 0.25, "HISS": 0.48, "HSE06, relaxed": 0.53}, "note": "In 1 of those cells it rests on a trap that is shallow in r²SCAN, and half or more of such forms ionised in a larger cell."}, "a cell's lowest formation energy at charge +2, with the Fermi level at the conduction edge, in eV": {"cells": 7, "mean": {"r²SCAN": 1.44, "HSE06": 1.62, "DD-PBE0": 2.25, "HISS": 2.48, "HSE06, relaxed": 1.67}, "standard_deviation": {"r²SCAN": 0.29, "HSE06": 0.31, "DD-PBE0": 0.31, "HISS": 0.37, "HSE06, relaxed": 0.31}, "least": {"r²SCAN": 0.98, "HSE06": 1.12, "DD-PBE0": 1.75, "HISS": 1.99, "HSE06, relaxed": 1.18}, "most": {"r²SCAN": 1.8, "HSE06": 2.05, "DD-PBE0": 2.69, "HISS": 3.1, "HSE06, relaxed": 2.09}}, "a cell's lowest formation energy at charge 0, with the Fermi level at the conduction edge, in eV": {"cells": 7, "mean": {"r²SCAN": 2.69, "HSE06": 2.4, "DD-PBE0": 2.42, "HISS": 2.72, "HSE06, relaxed": 2.4}, "standard_deviation": {"r²SCAN": 0.32, "HSE06": 0.31, "DD-PBE0": 0.31, "HISS": 0.36, "HSE06, relaxed": 0.31}, "least": {"r²SCAN": 2.13, "HSE06": 1.84, "DD-PBE0": 1.85, "HISS": 2.06, "HSE06, relaxed": 1.82}, "most": {"r²SCAN": 2.95, "HSE06": 2.67, "DD-PBE0": 2.69, "HISS": 3.07, "HSE06, relaxed": 2.67}}, "the long-range barrier at charge +2, in eV": {"cells": 7, "mean": {"r²SCAN": 1.35, "HSE06": 1.42, "DD-PBE0": 1.42, "HISS": 1.62, "HSE06, relaxed": 1.41}, "standard_deviation": {"r²SCAN": 0.19, "HSE06": 0.18, "DD-PBE0": 0.18, "HISS": 0.24, "HSE06, relaxed": 0.18}, "least": {"r²SCAN": 1.07, "HSE06": 1.2, "DD-PBE0": 1.2, "HISS": 1.21, "HSE06, relaxed": 1.19}, "most": {"r²SCAN": 1.54, "HSE06": 1.66, "DD-PBE0": 1.66, "HISS": 1.97, "HSE06, relaxed": 1.64}}, "D's activation energy from 100 to 400 °C, in eV": {"cells": 7, "mean": {"r²SCAN": 1.3, "HSE06": 1.35, "DD-PBE0": 1.36, "HISS": 1.57, "HSE06, relaxed": 1.35}, "standard_deviation": {"r²SCAN": 0.18, "HSE06": 0.2, "DD-PBE0": 0.19, "HISS": 0.23, "HSE06, relaxed": 0.2}, "least": {"r²SCAN": 1.06, "HSE06": 1.11, "DD-PBE0": 1.11, "HISS": 1.18, "HSE06, relaxed": 1.1}, "most": {"r²SCAN": 1.55, "HSE06": 1.64, "DD-PBE0": 1.65, "HISS": 1.84, "HSE06, relaxed": 1.65}}, "the formation energy at charge +2 at the top of the lowest way of hops across a cell, with the Fermi level at the conduction edge, in eV": {"cells": 7, "mean": {"r²SCAN": 2.79, "HSE06": 3.03, "DD-PBE0": 3.67, "HISS": 4.1, "HSE06, relaxed": 3.08}, "standard_deviation": {"r²SCAN": 0.3, "HSE06": 0.3, "DD-PBE0": 0.3, "HISS": 0.31, "HSE06, relaxed": 0.29}, "least": {"r²SCAN": 2.17, "HSE06": 2.4, "DD-PBE0": 3.04, "HISS": 3.47, "HSE06, relaxed": 2.45}, "most": {"r²SCAN": 3.07, "HSE06": 3.27, "DD-PBE0": 3.91, "HISS": 4.33, "HSE06, relaxed": 3.32}}, "log10 of D, in cm²/s, at 100 °C": {"cells": 7, "mean": {"r²SCAN": -18.9, "HSE06": -19.5, "DD-PBE0": -19.6, "HISS": -22.1, "HSE06, relaxed": -19.5}, "standard_deviation": {"r²SCAN": 2.2, "HSE06": 2.4, "DD-PBE0": 2.4, "HISS": 2.9, "HSE06, relaxed": 2.4}}, "log10 of D, in cm²/s, at 200 °C": {"cells": 7, "mean": {"r²SCAN": -15.1, "HSE06": -15.6, "DD-PBE0": -15.7, "HISS": -17.6, "HSE06, relaxed": -15.6}, "standard_deviation": {"r²SCAN": 1.7, "HSE06": 1.9, "DD-PBE0": 1.9, "HISS": 2.3, "HSE06, relaxed": 1.9}}, "log10 of D, in cm²/s, at 300 °C": {"cells": 7, "mean": {"r²SCAN": -12.7, "HSE06": -13.1, "DD-PBE0": -13.2, "HISS": -14.7, "HSE06, relaxed": -13.1}, "standard_deviation": {"r²SCAN": 1.5, "HSE06": 1.6, "DD-PBE0": 1.6, "HISS": 1.9, "HSE06, relaxed": 1.6}}, "log10 of D, in cm²/s, at 400 °C": {"cells": 7, "mean": {"r²SCAN": -11.1, "HSE06": -11.4, "DD-PBE0": -11.5, "HISS": -12.7, "HSE06, relaxed": -11.4}, "standard_deviation": {"r²SCAN": 1.3, "HSE06": 1.4, "DD-PBE0": 1.4, "HISS": 1.6, "HSE06, relaxed": 1.3}}, "log10 of D at the edge, in cm²/s, at 100 °C": {"cells": 7, "mean": {"r²SCAN": -18.9, "HSE06": -19.5, "DD-PBE0": -20.5, "HISS": -22.6, "HSE06, relaxed": -19.5}, "standard_deviation": {"r²SCAN": 2.2, "HSE06": 2.4, "DD-PBE0": 1.8, "HISS": 2.6, "HSE06, relaxed": 2.4}}, "log10 of D at the edge, in cm²/s, at 200 °C": {"cells": 7, "mean": {"r²SCAN": -15.1, "HSE06": -15.6, "DD-PBE0": -16.3, "HISS": -18.0, "HSE06, relaxed": -15.6}, "standard_deviation": {"r²SCAN": 1.7, "HSE06": 1.9, "DD-PBE0": 1.4, "HISS": 2.1, "HSE06, relaxed": 1.9}}, "log10 of D at the edge, in cm²/s, at 300 °C": {"cells": 7, "mean": {"r²SCAN": -12.7, "HSE06": -13.1, "DD-PBE0": -13.6, "HISS": -15.0, "HSE06, relaxed": -13.1}, "standard_deviation": {"r²SCAN": 1.5, "HSE06": 1.6, "DD-PBE0": 1.1, "HISS": 1.7, "HSE06, relaxed": 1.6}}, "log10 of D at the edge, in cm²/s, at 400 °C": {"cells": 7, "mean": {"r²SCAN": -11.1, "HSE06": -11.4, "DD-PBE0": -11.8, "HISS": -12.9, "HSE06, relaxed": -11.4}, "standard_deviation": {"r²SCAN": 1.3, "HSE06": 1.4, "DD-PBE0": 1.0, "HISS": 1.4, "HSE06, relaxed": 1.3}}, "r²SCAN's_energy_at_charge_+2_after_a_plain_relaxation,_over_its_cell's_mean,_by_the_metals_about_the_O_eV": {"Zn3": "-0.11, with a standard deviation of 0.34 over 12 sites", "InZn2": "-0.09, with a standard deviation of 0.70 over 18 sites", "In2Zn": "-0.06, with a standard deviation of 0.56 over 15 sites", "In3Zn": "-0.04, with a standard deviation of 0.60 over 38 sites", "InZn3": "-0.03, with a standard deviation of 0.65 over 216 sites", "Zn4": "0.00, with a standard deviation of 0.63 over 113 sites", "InZn4": "0.03, with a standard deviation of 0.60 over 15 sites", "In2Zn2": "0.10, with a standard deviation of 0.59 over 124 sites"}}